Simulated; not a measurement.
{"formula": "Rb2Sr2IrO6", "space_group": "C2/m", "property": "orbital make-up of the electronic states", "method": {"name": "r²SCAN, with Löwdin's projections of the states", "program": "our DFT code", "known_error": "In our tests on 61 crystals, our DFT code and VASP agreed within 0.05 eV on a centre and 1 point on a share nine times in ten, but another choice of orbitals often changes a share by 10 to 60% of itself, and typically moves a centre by 0.1 eV, or by 0.3 for an early metal's d and 0.7 for a metal's p."}, "notes": ["Our DFT code projects the states on free atoms' orbitals, made orthogonal by Löwdin's method, and our own script averages over energy, so counts and shares are approximate.", "A shell's centre is the mean energy of the middle 80% of its filled states, over all its element's atoms, and its marks are the means around their 10% and 90% points. Its count includes its share of the bonds, so a formally empty shell has one too.", "What a shell has below the lowest energy that is counted, as in the 2s bands of N, O and F, is left out, so its count can be short.", "Energies are from the valence-band top, and states are counted down to −12 eV, or −17 for Rb 4p. A shell may have gaps between its marks, so its centre is a mean and needn't be a level. Weight in a distant band can pull a mark far out, and the centre too.", "The shares of the highest filled and the lowest empty state are means over any states that are degenerate with them. Those within 0.3 eV can differ, since a flatter band nearby can outweigh that state.", "The rest of the states lies in shells that aren't named, such as most elements' outer s, or in no orbital, as between the atoms. Most metals' empty p shells aren't projected on, so their neighbours' counts and shares take in part of that weight.", "The empty d shell of Sr is projected on for the shares, and not for the counts.", "The d shell of Sr is wide enough to take in part of the neighbours' states, so its weight in the filled states can be too high.", "These states are calculated without spin–orbit coupling, which would split Ir 5d and Rb 4p.", "The remaining notes are on the crystal's structure and ground state.", "With spin–orbit coupling a gap in r²SCAN is usually too narrow, so it needn't be nearer the real one than the gap without.", "The magnetic orders were compared without spin–orbit coupling, which is strong on Ir, and can change which is lowest.", "r²SCAN can choose the wrong magnetic order, or give one to a crystal that really has none."], "caution": "The crystal's structure or ground state is in some doubt; see the notes after the results.", "values": {"filled_shells": {"Rb 4p": {"electrons_per_atom": 5.9, "centre_eV": -10.66, "lower_mark_eV": -11.2, "upper_mark_eV": -10.3}, "Ir 5d": {"electrons_per_atom": 6.1, "centre_eV": -4.71, "lower_mark_eV": -5.8, "upper_mark_eV": -0.2}, "O 2p": {"electrons_per_atom": 5.1, "centre_eV": -2.25, "lower_mark_eV": -5.2, "upper_mark_eV": -0.7}}, "shares_within_0.3_eV_of_the_valence_band_top_percent": {"O 2p": 58, "Ir 5d": 35, "Sr 4d": 3, "the rest": 4}, "shares_within_0.3_eV_of_the_conduction_band_bottom_percent": {"Ir 5d": 49, "O 2p": 43, "Sr 4d": 3, "the rest": 4}, "shares_of_the_highest_filled_state_percent": {"O 2p": 60, "Ir 5d": 33, "Sr 4d": 3, "the rest": 4}, "shares_of_the_lowest_empty_state_percent": {"Ir 5d": 52, "O 2p": 39, "Sr 4d": 4, "the rest": 5}}, "structure": {"cell": {"a": 6.131, "b": 10.26, "c": 6.765, "beta": 106.01}, "sites": [["Rb", "4g", 0, 0.1668, 0], ["Sr", "4h", 0, 0.3374, 0.5], ["Ir", "2c", 0, 0, 0.5], ["O", "4i", 0.2079, 0, 0.3254], ["O", "8j", 0.1861, 0.137, 0.6675]], "relaxed_in": "r²SCAN", "starting_structure": "a calculated one from the Alexandria database"}, "ground_state": {"method": "r²SCAN", "program": "our DFT code", "energy_above_hull_meV_per_atom": 43, "magnetic_order": "antiferromagnetic"}, "notes_on_the_results": {"notes": ["The highest energy at which Rb 4p holds most of the states is −10.25 eV, and the next band begins 4.40 eV above that.", "The remaining notes are on the crystal's structure and ground state.", "Without a U, the gap in r²SCAN of a compound with moments on an open d shell can be several times too narrow."]}, "run_times": {"this_property": ["Our DFT code, r²SCAN single point with density of states, 2 runs (22 atoms, 36 k-points, 441-point k-mesh for the density of states, spin-polarised): 2.2 to 2.6 min each on 16 vCPUs (Intel Xeon).", "Of these, the runs added for the analysis of the shells (methods run: r²SCAN) used 36 vCPU-minutes.", "Of these, the runs added for the analysis of the band edges (methods run: r²SCAN) used 41 vCPU-minutes.", "A calculation may also rest on runs that weren't added for it."]}}